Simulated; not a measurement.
{"formula": "Sr3Sn2Bi4", "space_group": "C2/c", "property": "plasma frequency and Fermi velocity", "method": {"name": "r²SCAN+rVV10", "program": "The DFT code and BoltzTraP2 26.3.1", "known_error": "In our tests on 28 metals, its plasma frequencies missed the measured ones by 13% in the median and were mostly too high, most of all in the magnets Fe and FeSn, at 1.7 and 2.6 times the measured."}, "notes": ["BoltzTraP2 interpolated the bands from 5356 irreducible k-points. The sums over the Fermi surface are at 300 K, without spin–orbit coupling. The plasma frequency is Drude's, unscreened. All electrons are taken to have one mean free path λ, which isn't calculated. Correlations that make electrons heavier are left out."], "caution": "Some of these results are doubtful; see the notes after them.", "structure": {"cell": {"a": 13.565, "b": 10.824, "c": 9.29, "beta": 108.29}, "sites": [["Sr", "4e", 0, 0.0676, 0.25], ["Sr", "8f", 0.1638, 0.3488, 0.6224], ["Sn", "8f", 0.1405, 0.2125, 0.9639], ["Bi", "8f", 0.107, 0.3645, 0.2174], ["Bi", "8f", 0.1725, 0.0409, 0.5902]], "relaxed_in": "r²SCAN+rVV10", "starting_structure": "a calculated one from the Alexandria database"}, "values": {"plasma_frequency_eV": 1.14, "rms_fermi_velocity_1e5_m_per_s": 4.04, "resistivity_times_mean_free_path_1e-16_ohm_m2": 166, "lowest_plasma_frequency_eV": 0.53, "highest_plasma_frequency_eV": 1.74, "resistivity_times_mean_free_path_along_best_axis_1e-16_ohm_m2": 75.6, "resistivity_times_mean_free_path_along_worst_axis_1e-16_ohm_m2": 560}, "ground_state": {"method": "r²SCAN+rVV10", "program": "dft", "energy_above_hull_meV_per_atom": 82, "magnetic_order": "none"}, "notes_on_the_results": {"notes": ["The plasma frequency is 1.74 eV at 5° from the normal to the bc plane, 0.74 at 5° from c and 0.53 along b, with a root mean square of 1.14. On their own k-mesh, these sums have 0.11 states per eV and atom at the Fermi level.", "The resistivity times λ is 75.6 × 10⁻¹⁶ Ω m² at 7° from the normal to the bc plane, 325 at 7° from c and 560 along b, with a harmonic mean of 166.", "In this method it has few carriers, whose number rests on a slight overlap of the bands, so these figures are only rough.", "The remaining notes are on the crystal's structure and ground state.", "Spin–orbit coupling takes the ground state's density of states at the Fermi level from 0.11 to 0.09 per eV per atom."]}, "run_times": {"this_property": ["r²SCAN+rVV10 single point with band energies, 15 runs (18 atoms, 84 k-points): from 32 s (bands at 97 k-points) to 4.8 min (bands at 1,339 k-points) on 16 vCPUs, summing to 38 min.", "BoltzTraP2, band interpolation and Boltzmann transport, 5 runs (18 atoms, 6 bands): from 2 s (44 irreducible k-points) to 14 s (1,859 irreducible k-points) on 4 vCPUs (AMD EPYC), summing to 23 s.", "BoltzTraP2, band interpolation and Boltzmann transport (18 atoms, 6 bands, 5,356 irreducible k-points): 63 s on 32 vCPUs (AMD EPYC).", "Together these used 11 vCPU-hours."]}}